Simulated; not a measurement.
{"formula": "Zr4Co7Ge6", "space_group": "Im-3m", "property": "optical response and colour of a metal", "method": {"name": "r²SCAN", "program": "dft", "known_error": "In our tests on 21 metals, its reflectance near 633 nm missed the measured one by 4 percentage points in the median, but by 19 to 28 in copper, TiN and AuAl₂, and in an earlier test by 38 in VN."}, "notes": ["The spectrum is that of independent particles, without local fields or spin–orbit coupling. The free electrons' damping isn't calculated, but taken as 0.1 eV. The transitions between bands are smeared by 0.1 eV, and their lifetimes, which would smooth peaks and dips, are left out.", "A reflectance is a flat surface's at normal incidence, and the colour is that of its mirror reflection in daylight. They and ε are means over polarisations. The film is free-standing and has that mean ε, and the sunlight is AM1.5G. The sphere is far smaller than the wavelength, and a value for a range is a mean over photon energy.", "These are the figures of the magnetic order that is given, and can change much with that order. The plasma energy and colour can be far off if the moments are false. Its magnetic order, with its orbitals, has less symmetry than the structure, and so adds to any difference between polarisations. Domains, or warmth, would average that part out.", "The lowest plasmon is taken as the first energy at which ε₁ rises through zero with an ε₂ under 2, or under 5 if that zero is sharp. The strongest peak of energy loss can lie far higher. Over 8 eV ε₁ often grazes zero, so the plasmon can be many eV wide, and another zero could have counted. Its energy hasn't been tested against measurement.", "The remaining notes are on the crystal's structure and ground state.", "r²SCAN can give a metal moments that are too large, or that the real one lacks, and can choose the wrong order."], "caution": "The crystal's structure or ground state is in some doubt; see the notes after the results.", "structure": {"cell": {"a": 7.852}, "sites": [["Zr", "8c", 0.25, 0.25, 0.25], ["Co", "2a", 0, 0, 0], ["Co", "12d", 0.25, 0, 0.5], ["Ge", "12e", 0.3171, 0, 0]], "relaxed_in": "r²SCAN", "starting_structure": "a calculated one from the Materials Project"}, "values": {"unscreened_plasma_energy_of_free_electrons_eV": 1.33, "lowest_plasmon_eV": 18.56, "interband_onset_eV": null, "reflectance_percent": {"450 nm": 50, "550 nm": 53, "633 nm": 54, "650 nm": 54}, "permittivity_at_633_nm": {"ε1": 9.0, "ε2": 27}, "interband_ε2": {"0.5 eV": 26, "0.75 eV": 28, "1 eV": 31, "1.25 eV": 29, "1.5 eV": 29, "2 eV": 26, "3 eV": 17, "5 eV": 12}, "colour_CIELAB": {"L*": 78, "a*": -1, "b*": 3, "C*": 3}, "sunlight_absorbed_by_an_opaque_piece_percent": 46, "daylight_through_a_10_nm_film_percent": 18, "width_of_hyperbolic_range_eV": null, "absorption_of_a_small_sphere_in_water_um2_per_um3": {"400 to 700 nm": 11, "700 to 1350 nm": 3.1}, "mean_interband_ε2_from_800_to_2500_nm": 29}, "ground_state": {"method": "r²SCAN", "program": "dft", "energy_above_hull_meV_per_atom": 0, "magnetic_order": "ferrimagnetic"}, "notes_on_the_results": {"notes": ["The mean ε₁ first rises through zero at 0.15 eV, but with an ε₂ of 63 that is too damped to count as a plasmon. The lowest zero that is sharp, or has little loss, is the plasmon at 18.56 eV.", "Up to 8 eV, the mean ε₂ of the transitions between bands has a local peak of 33 at 0.9 eV. It is already over 1 at 0.3 eV, the lowest energy that is looked at, so no onset is given. A clear window, in which it stays under 1 just above the plasmon, is looked for only where the plasmon lies under 5 eV.", "The absorption of a small sphere of it in water has no strong, clear peak between 0.5 and 5 eV, but rises to 44 μm² per μm³ by 5 eV. The sphere's plasmon needs ε₁ near −3.5 and a small ε₂.", "The order of its spins splits polarisations that the structure makes alike, so its contrast between polarisations and any hyperbolic range may owe something to that order, and aren't given as values.", "The remaining notes are on the crystal's structure and ground state.", "A non-collinear magnetic order, of which none was calculated, is likely to be lower.", "In its magnetic order, a distortion strains the crystal by up to 0.4% and shifts atoms by up to 0.02 Å, which is averaged out in the structure that is given."]}, "run_times": {"this_property": ["r²SCAN single point with independent-particle optics (17 atoms, 8×8×8 k-mesh, 130 empty bands, spin-polarised): 46 min on 16 vCPUs (Intel Xeon)."]}}